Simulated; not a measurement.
{"series": "Permittivity and gap: Ruddlesden–Popper Sr₃Ti₂O₇ with n times 1 Ca for Sr, in the lowest arrangement found, stress-free", "what_changes": "the share", "about": "These values are gathered from the members' own records, and the series may have further members that aren't given here. A pair of members is compared in the methods that have both. The methods disagree on it if two put it in opposite orders, each by more than any stated margin, and it's otherwise too close to tell if one is within that margin. Signs are counted likewise. A percentage is null where the mean size is within the margin. Agreement between methods doesn't show that they're right.", "quantities": [{"quantity": "1000 over the mean static permittivity", "methods_and_checks": [{"for": ["n = 0"], "about": "DFT in VASP at 0 K, in small ordered cells, from structures that the learned potential PET-MAD proposed. Each functional has its own relaxations. A ferroelectric cell's permittivity is that of one frozen domain. So a dopant or strain that makes it more polar can lower it here, and yet raise it at room temperature, by bringing the Curie point nearer. No such permittivity has a check against measurements. Of the checks against measurements that bear on such cells, r²SCAN+rVV10 passed 2 and missed 2, as the members' records say."}, {"for": ["n = 1 in 2 formula units, Sr₅CaTi₄O₁₄", "n = 2 in 2 formula units, Sr₄Ca₂Ti₄O₁₄", "n = 4 in 2 formula units, Sr₂Ca₄Ti₄O₁₄"], "about": "DFT in VASP at 0 K, in small ordered cells, from structures that the learned potential PET-MAD proposed. Each functional has its own relaxations. A ferroelectric cell's permittivity is that of one frozen domain. So a dopant or strain that makes it more polar can lower it here, and yet raise it at room temperature, by bringing the Curie point nearer. No such permittivity has a check against measurements. Of the checks against measurements that bear on such cells, r²SCAN+rVV10 passed 2 and missed 3, as the members' records say. It missed the check of changes with doping and alloying. A doped cell is one arrangement in one shape of cell, either of which can decide the sign of a change."}], "members": [{"member": "n = 0", "r²SCAN+rVV10": 9.9, "PBEsol": 7.2, "LDA": 11.2}, {"member": "n = 1 in 2 formula units, Sr₅CaTi₄O₁₄", "note": "By formal charges, its ions' shifts give a polarisation in µC/cm² of 4.7 in r²SCAN+rVV10, 5.5 in PBEsol and 4.8 in the LDA. Its own record lists a doubt.", "r²SCAN+rVV10": 11.3, "PBEsol": 9.4, "LDA": 13.3}, {"member": "n = 2 in 2 formula units, Sr₄Ca₂Ti₄O₁₄", "note": "As the cell repeats, its added Ca atoms form endless sheets of sites under 4 Å apart. By formal charges, its ions' shifts give a polarisation in µC/cm² of 8.2 in r²SCAN+rVV10, 10.5 in PBEsol and 9.7 in the LDA. Its own record lists a doubt.", "r²SCAN+rVV10": 14.8, "PBEsol": 14.5, "LDA": 17.7}, {"member": "n = 4 in 2 formula units, Sr₂Ca₄Ti₄O₁₄", "note": "As the cell repeats, its remaining Sr atoms form endless sheets of sites under 4 Å apart. By formal charges, its ions' shifts give a polarisation in µC/cm² of 8.4 in r²SCAN+rVV10, 15.6 in PBEsol and 14.3 in the LDA. Its own record lists a doubt.", "r²SCAN+rVV10": 9.7, "PBEsol": 15.6, "LDA": 17.6}], "agreement": {"margin": 0.4, "all methods": {"on_each_member's_sign": {"agree": 4, "disagree": 0}, "on_each_pair's_order": {"agree": 3, "disagree": 2, "too_close_to_tell": 1}}, "PBEsol against r²SCAN+rVV10": {"on_each_member's_sign": {"agree": 4, "disagree": 0}, "on_each_pair's_order": {"agree": 3, "disagree": 2, "too_close_to_tell": 1}, "mean_difference": 0.25, "mean_absolute_difference_as_percent_of_the_mean_size": 23.6, "mean_absolute_difference_in_changes_between_members_as_percent_of_their_mean_size": 164.1}, "LDA against r²SCAN+rVV10": {"on_each_member's_sign": {"agree": 4, "disagree": 0}, "on_each_pair's_order": {"agree": 3, "disagree": 1, "too_close_to_tell": 2}, "mean_difference": 3.52, "mean_absolute_difference_as_percent_of_the_mean_size": 30.9, "mean_absolute_difference_in_changes_between_members_as_percent_of_their_mean_size": 124.0}}}, {"quantity": "the permittivity between fields of ±1 MV/cm along the most polarisable axis", "methods_and_checks": [{"for": ["n = 0"], "about": "DFT in VASP at 0 K, in small ordered cells, from structures that the learned potential PET-MAD proposed. Each functional has its own relaxations. Of the checks against measurements that bear on such cells, r²SCAN+rVV10 passed none and missed 1, as the members' records say."}, {"for": ["n = 1 in 2 formula units, Sr₅CaTi₄O₁₄", "n = 2 in 2 formula units, Sr₄Ca₂Ti₄O₁₄", "n = 4 in 2 formula units, Sr₂Ca₄Ti₄O₁₄"], "about": "DFT in VASP at 0 K, in small ordered cells, from structures that the learned potential PET-MAD proposed. Each functional has its own relaxations. Of the checks against measurements that bear on such cells, r²SCAN+rVV10 passed none and missed 1, as the members' records say. A doped cell is one arrangement in one shape of cell, either of which can decide the sign of a change."}], "members": [{"member": "n = 0", "r²SCAN+rVV10": 113.0, "PBEsol": 136.0, "LDA": 106.0}, {"member": "n = 1 in 2 formula units, Sr₅CaTi₄O₁₄", "note": "Its own record lists a doubt.", "r²SCAN+rVV10": 114.0, "PBEsol": 132.0, "LDA": 100.0}, {"member": "n = 2 in 2 formula units, Sr₄Ca₂Ti₄O₁₄", "note": "As the cell repeats, its added Ca atoms form endless sheets of sites under 4 Å apart. Its own record lists a doubt.", "r²SCAN+rVV10": 90.3, "PBEsol": 86.7, "LDA": 70.5}, {"member": "n = 4 in 2 formula units, Sr₂Ca₄Ti₄O₁₄", "note": "As the cell repeats, its remaining Sr atoms form endless sheets of sites under 4 Å apart. The field switches it in r²SCAN+rVV10. Its own record lists a doubt.", "r²SCAN+rVV10": 179.0, "PBEsol": 96.0, "LDA": 75.9}], "agreement": {"margin": 3.2, "all methods": {"on_each_member's_sign": {"agree": 4, "disagree": 0}, "on_each_pair's_order": {"agree": 3, "disagree": 2, "too_close_to_tell": 1}}, "PBEsol against r²SCAN+rVV10": {"on_each_member's_sign": {"agree": 4, "disagree": 0}, "on_each_pair's_order": {"agree": 3, "disagree": 2, "too_close_to_tell": 1}, "mean_difference": -11.4, "mean_absolute_difference_as_percent_of_the_mean_size": 25.7, "mean_absolute_difference_in_changes_between_members_as_percent_of_their_mean_size": 127.1}, "LDA against r²SCAN+rVV10": {"on_each_member's_sign": {"agree": 4, "disagree": 0}, "on_each_pair's_order": {"agree": 3, "disagree": 2, "too_close_to_tell": 1}, "mean_difference": -36.0, "mean_absolute_difference_as_percent_of_the_mean_size": 29.0, "mean_absolute_difference_in_changes_between_members_as_percent_of_their_mean_size": 110.1}}}, {"quantity": "the gap, in eV", "methods_and_checks": [{"for": ["n = 0"], "about": "DFT in VASP at 0 K, in small ordered cells, from structures that the learned potential PET-MAD proposed. Each functional has its own relaxations, but for the hybrids and any G₀W₀, which are on the r²SCAN+rVV10 structures. Of the checks against measurements that bear on such cells, HSE06 passed 1 and missed none, as the members' records say."}, {"for": ["n = 1 in 2 formula units, Sr₅CaTi₄O₁₄", "n = 2 in 2 formula units, Sr₄Ca₂Ti₄O₁₄", "n = 4 in 2 formula units, Sr₂Ca₄Ti₄O₁₄"], "about": "DFT in VASP at 0 K, in small ordered cells, from structures that the learned potential PET-MAD proposed. Each functional has its own relaxations, but for the hybrids and any G₀W₀, which are on the r²SCAN+rVV10 structures. Of the checks against measurements that bear on such cells, HSE06 passed 1 and missed none, as the members' records say. A doped cell is one arrangement in one shape of cell, either of which can decide the sign of a change."}], "members": [{"member": "n = 0", "r²SCAN+rVV10": 2.35, "PBEsol": 1.92, "LDA": 1.91, "HSE06": 3.47, "dielectric-dependent hybrid": 3.61}, {"member": "n = 1 in 2 formula units, Sr₅CaTi₄O₁₄", "note": "Its own record lists a doubt.", "r²SCAN+rVV10": 2.39, "PBEsol": 2.01, "LDA": 2.01, "HSE06": 3.51, "dielectric-dependent hybrid": 3.65}, {"member": "n = 2 in 2 formula units, Sr₄Ca₂Ti₄O₁₄", "note": "As the cell repeats, its added Ca atoms form endless sheets of sites under 4 Å apart. Its own record lists a doubt.", "r²SCAN+rVV10": 2.43, "PBEsol": 2.04, "LDA": 2.03, "HSE06": 3.55, "dielectric-dependent hybrid": 3.7}, {"member": "n = 4 in 2 formula units, Sr₂Ca₄Ti₄O₁₄", "note": "As the cell repeats, its remaining Sr atoms form endless sheets of sites under 4 Å apart. Its own record lists a doubt.", "r²SCAN+rVV10": 2.55, "PBEsol": 2.21, "LDA": 2.18, "HSE06": 3.7, "dielectric-dependent hybrid": 3.82}], "agreement": {"margin": 0.02, "all methods": {"on_each_member's_sign": {"agree": 4, "disagree": 0}, "on_each_pair's_order": {"agree": 5, "disagree": 0, "too_close_to_tell": 1}}, "PBEsol against r²SCAN+rVV10": {"on_each_member's_sign": {"agree": 4, "disagree": 0}, "on_each_pair's_order": {"agree": 6, "disagree": 0}, "mean_difference": -0.385, "mean_absolute_difference_as_percent_of_the_mean_size": 15.8, "mean_absolute_difference_in_changes_between_members_as_percent_of_their_mean_size": 43.8}, "LDA against r²SCAN+rVV10": {"on_each_member's_sign": {"agree": 4, "disagree": 0}, "on_each_pair's_order": {"agree": 5, "disagree": 0, "too_close_to_tell": 1}, "mean_difference": -0.398, "mean_absolute_difference_as_percent_of_the_mean_size": 16.4, "mean_absolute_difference_in_changes_between_members_as_percent_of_their_mean_size": 35.9}, "HSE06 against r²SCAN+rVV10": {"on_each_member's_sign": {"agree": 4, "disagree": 0}, "on_each_pair's_order": {"agree": 6, "disagree": 0}, "mean_difference": 1.13, "mean_absolute_difference_as_percent_of_the_mean_size": 46.4, "mean_absolute_difference_in_changes_between_members_as_percent_of_their_mean_size": 14.1}, "dielectric-dependent hybrid against r²SCAN+rVV10": {"on_each_member's_sign": {"agree": 4, "disagree": 0}, "on_each_pair's_order": {"agree": 6, "disagree": 0}, "mean_difference": 1.26, "mean_absolute_difference_as_percent_of_the_mean_size": 52.1, "mean_absolute_difference_in_changes_between_members_as_percent_of_their_mean_size": 6.3}}}]}